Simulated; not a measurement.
{"formula": "Pb4HgF10", "space_group": "R-3m", "property": "relaxed structure and formation energy", "method": {"name": "r²SCAN", "program": "dft", "known_error": "On oxides and halides in our tests, it missed measured formation enthalpies by 0.07 eV per atom and volumes by 1% on average. Its competing phases and elements may have used any of our builds. Put on one zero, their energies agreed within 0.13 meV per atom in nine of ten, but about one magnetic run in fifty ended in another state."}, "notes": ["A learned potential took the relaxation's first steps, and DFT finished it. No distortion of lower symmetry was looked for, except any that an order of spins or orbitals brings, so the crystal may be unstable against one.", "The values with spin–orbit coupling rest on a further run, with no atom moved. All the others leave it out. In our tests on four compounds of Pb, formation energies lay 0.12 eV per atom below measured enthalpies on average without the coupling, and 0.03 below with it.", "The hull is built from a list of measured and predicted phases of these elements, in the same method. Most of those were relaxed by a learned potential and then loosely by DFT, which in a few left the potential's cell as it was.", "Without spin–orbit coupling, which lowers free atoms of Tl, Pb, Bi and Po, the cohesive energy is too high.", "A label such as Pb1 counts that element's sites, in the structure's order.", "The formation energy is relative to fcc Pb, solid Hg and F₂ molecules.", "Our list of phases has no other structure of this formula, so none was compared.", "Without spin–orbit coupling, the gap in r²SCAN of a halide of Tl or Pb is typically about 10% too narrow."], "values": {"formation_energy_eV_per_atom": -2.367, "energy_above_hull_meV_per_atom": 5, "cohesive_energy_eV_per_atom": 3.73, "band_gap_eV": 2.8, "gap_is_direct": false, "least_direct_gap_eV": 3.0, "density_g_per_cm3": 8.09, "volume_Å3_per_atom": 16.68, "magnetic_order": "none", "formation_energy_with_spin_orbit_eV_per_atom": -2.259, "band_gap_with_spin_orbit_eV": 2.75, "least_direct_gap_with_spin_orbit_eV": 2.97, "dimensions_of_bonding": 3, "is_polar": false, "nearest_neighbours_Å": {"Hg–F": 2.3, "Pb–F": 2.46}, "neighbours": {"Pb1 and Pb2": "8 F at 2.46 to 2.61 Å [PbF₈ cube]", "Hg": "8 F (2 at 2.30 and 6 at 2.50 Å) [HgF₈ cube]", "F1": "1 Hg at 2.30 Å and 3 Pb at 2.56 Å", "F2, F3 and F5": "4 Pb at 2.55 to 2.61 Å", "F4": "1 Pb at 2.46 Å and 3 Hg at 2.50 Å"}, "shortest_distances_of_other_pairs_Å": {"Pb–Hg": 3.99}, "lowest_mixture_of_other_formulas": [{"formula": "Pb2HgF6", "space_group": "P-3", "share_of_atoms": 0.6, "formation_energy_eV_per_atom": -2.248, "structure_is_from": "our own calculations"}, {"formula": "PbF2", "space_group": "Fm-3m", "share_of_atoms": 0.4, "formation_energy_eV_per_atom": -2.557, "structure_is_from": "the Materials Project"}], "energy_above_that_mixture_meV_per_atom": 5}, "structure": {"cell": {"a": 4.154, "c": 50.232}, "sites": [["Pb", "6c", 0, 0, 0.2009], ["Pb", "6c", 0, 0, 0.3967], ["Hg", "3a", 0, 0, 0], ["F", "6c", 0, 0, 0.0458], ["F", "6c", 0, 0, 0.15], ["F", "6c", 0, 0, 0.2529], ["F", "6c", 0, 0, 0.3477], ["F", "6c", 0, 0, 0.4487]], "relaxed_in": "r²SCAN", "before_relaxation": {"source": "a calculated one from the Alexandria database", "space_group": "R-3m", "cell": {"a": 4.21, "c": 50.897}, "sites": [["Pb", "6c", 0, 0, 0.2008], ["Pb", "6c", 0, 0, 0.397], ["Hg", "3a", 0, 0, 0], ["F", "6c", 0, 0, 0.0462], ["F", "6c", 0, 0, 0.1499], ["F", "6c", 0, 0, 0.2526], ["F", "6c", 0, 0, 0.3481], ["F", "6c", 0, 0, 0.449]]}}, "notes_on_the_results": {"notes": ["Through its 8 F, Pb1 shares edges with 12 Pb. Through its 8 F, Pb2 shares edges with 9 Pb and 3 Hg. Through its 8 F, Hg shares edges with 6 Pb and 6 Hg.", "The relaxed crystal is itself among the listed phases, one from Alexandria.", "No moments survive from a start with parallel spins.", "The band gap is indirect, from a point near k = (0.29, 0.29, 0) to Γ. The least direct gap lies at Γ. Here k is in the reciprocal axes of the conventional cell."]}, "run_times": {"relaxation_and_ground_state": ["The learned potential PET-MAD, first guess at the structure, which DFT may not use (15 atoms): 16 s on 4 vCPUs (AMD EPYC).", "r²SCAN single point, 2 runs (15 atoms): 7 s (25 k-points) and 14 s (49 k-points, spin-polarised) on 4 vCPUs (Intel Xeon).", "r²SCAN relaxation (15 atoms, 49 k-points, 6 steps): 29 s on 4 vCPUs (Intel Xeon).", "r²SCAN relaxation (15 atoms, 196 k-points, 2 steps): 7 s on 16 vCPUs (Intel Xeon).", "r²SCAN single point with band energies, 2 runs (15 atoms, 49 k-points): 8 s (bands at 11 k-points) and 16 s (bands at 29 k-points) on 4 vCPUs (Intel Xeon).", "r²SCAN+SOC single point with band energies (15 atoms, 25 k-points, bands at 11 k-points): 23 s on 16 vCPUs (Intel Xeon).", "Together these used 14 vCPU-minutes."]}}